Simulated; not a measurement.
{"formula": "PbUZrO6", "space_group": "P-31c", "property": "spin–orbit splittings at the band edges", "method": {"name": "r²SCAN with spin–orbit coupling", "program": "dft", "known_error": "In our tests on 11 semiconductors with no atom heavier than tellurium, r²SCAN's split-off energies were typically 5% under the measured ones (in Carrier and Wei, arXiv:cond-mat/0403409), while its gaps are usually too narrow, and its spin splittings have had only one test against measurement (Sakano et al., arXiv:1205.3005)."}, "notes": ["The bands, and so the gap, were made self-consistent with spin–orbit coupling, with no atom moved.", "The crystal has an inversion, which with time reversal keeps every level twofold, so no band's spins are split.", "The remaining notes are on the crystal's structure and ground state.", "Where empty 5f levels set the gap, that in r²SCAN can be far narrower than a hybrid functional's, and we haven't tested it against measurement.", "With spin–orbit coupling a gap in r²SCAN is usually too narrow, so it needn't be nearer the real one than the gap without."], "values": {"r²SCAN_gap_without_the_coupling_eV": 1.76, "r²SCAN_gap_with_the_coupling_eV": 1.63, "valence_top_at": "Γ", "conduction_bottom_at": "Γ", "valence_spin_splitting_meV": 0, "valence_spin_splitting_coefficient_α_eV_Å": 0, "conduction_spin_splitting_meV": 0, "conduction_spin_splitting_coefficient_α_eV_Å": 0}, "structure": {"cell": {"a": 5.693, "c": 10.229}, "sites": [["Pb", "2b", 0, 0, 0], ["U", "2c", "1/3", "2/3", 0.25], ["Zr", "2d", "2/3", "1/3", 0.25], ["O", "12i", 0.0027, 0.3742, 0.1444]], "relaxed_in": "r²SCAN", "starting_structure": "a calculated one from the Alexandria database"}, "ground_state": {"method": "r²SCAN", "program": "dft", "energy_above_hull_meV_per_atom": 82, "magnetic_order": "none"}, "notes_on_the_results": {"notes": ["Without the coupling, neither edge is a threefold level that lies clear of the other bands, so no split-off energy is given."]}, "run_times": {"this_property": ["r²SCAN+SOC single point with band energies (18 atoms, 48 k-points, with a search for the band edges over many further k-points): 18 s on 16 vCPUs (Intel Xeon)."]}}